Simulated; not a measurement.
{"conductor": "Ru (hcp)", "space_group": "P6_3/mmc (194)", "shape": "a free-standing wire along [0001]", "atoms_in_the_bare_cut's_repeat": "Ru54", "nominal_diameter_nm_at_r²SCAN's_lattice": 1.48, "series": ["The wires of Ru (hcp) along [0001]"], "about": "The ballistic conductance counts the channels that are open along the current, with the atoms at rest. It's the most that this perfect periodic structure could pass, with ideal contacts, and isn't a resistivity: a real line conducts far less once it's longer than a mean free path, and roughness can scatter its surface's states most.", "method": "Plane-wave PAW DFT in VASP, in r²SCAN, PBEsol and RPBE, at 450 eV, with the datasets Ru_pv, about 11 Å of vacuum and no dipole correction. The structure is r²SCAN's, and in PBEsol and RPBE it's scaled evenly to that method's own bulk volume, without being relaxed again. The self-consistent run, which gives the work function, has a Gaussian smearing of 0.06 eV, and k-points that span 60 Å or more. In its fixed potential we took the bands and their slopes at 15 k-points in r²SCAN. Our own script then continued each level linearly across its cell of that mesh, found the chemical potential at 300 K, and averaged the number of open channels over the electrons' energies. The bulk's values are calculated likewise, along the same direction. The nominal diameter and cross-section are those of a cylinder that holds the conductor's atoms at the bulk's mean volume for an atom. The excess energy is at 0 K, over as much of the bulk crystal as its atoms make. 1 fΩ m² is 10⁻¹⁵ Ω m², and one quantum is 77.5 µS.", "structure_found_by": "Of the round cuts of about this diameter through the crystal, we took the one that breaks the fewest bonds for its girth, by a count of bonds and not by DFT. It keeps r²SCAN's bulk lattice along its axis, in the shortest repeat. PBEsol relaxed all its atoms, both as cut and from a shaken start with no symmetry. The shaken one ended no lower, to within 14 meV, so r²SCAN then relaxed the other. Longer repeats and other packings weren't searched, so it needn't be the lowest form, and a real wire might reconstruct or break up. r²SCAN's relaxation has 0.1 eV of smearing, and k-points that span 40 Å or more. With those it also tried a start with parallel moments and one with mixed signs, and larger moments where a start didn't settle. The cell is 1.303 eV lower with moments, so it was relaxed again with them, and the other methods start from those. Each method's final run also started from larger moments, whose state is taken, with no further relaxation, if it's over 3 meV lower. Another magnetic order may be lower still.", "tests": "Our sums gave free electrons' exact conductance within 1% in one, two and three dimensions, but they can miscount at a node or a small gap, usually upwards, unless the mesh there is very fine. Several metals' bulk conductances are within about 1% of those that a second code, our DFT code, gave by another method, and CoSi's and CuAl2's within 3%. A finer mesh moved most tested bulks' by at most about 1%. In six wires, of Cu, Ru, Mo, NiAl, CoSi and NbAs, a cutoff of 600 eV, 5 Å more vacuum or denser k-points in the self-consistent run moved r²SCAN's conductance by at most 1.3%, its excess energy by 0.2% and its work function by 0.09 eV (2%). Two other settings matter more. ", "lab_check": "The conductance hasn't been checked against measurements. The work functions missed our check, on 24 clean faces of ten elements, in films of 1.5 nm or more, against Derry, Kern and Worth's recommended values (as arXiv:1902.07811 quotes them). On average r²SCAN's were 0.28 eV (5.9%) off, PBEsol's 0.20 eV (4.2%) and RPBE's 0.41 eV (8.7%), mostly too low, where our mark was 5%. Their changes between faces were 38 to 43% off, against a mark of 35%, though about 89% had the right sign.", "doubts": ["Some of these results are doubtful; see the notes after them."], "results": {"r²SCAN": {"ballistic_conductance_along": {"[0001]": {"in_quanta_of_2e2_over_h": 15.6, "per_area_of_the_cross_section_per_fOhm_m2": 0.705, "the_bulk's_per_fOhm_m2": 1.68, "over_the_bulk's": 0.42, "percent_in_the_up_spin": 54, "conductivity_over_the_bulk's_if_all_states_had_one_lifetime": 0.154}}, "density_of_states_at_the_chemical_potential_per_eV_and_atom_of_the_conductor": 0.976, "the_bulk's_density_of_states": 0.771, "work_function_eV": 4.52, "excess_energy_eV_per_atom": 0.783, "excess_energy_per_nominal_surface_J_m2": 3.42, "moments_in_the_atoms'_spheres_muB": {"least": -1.25, "most": 1.27, "sum": 5.33}}, "PBEsol": {"lengths_scaled_by": 0.9942, "ballistic_conductance_along": {"[0001]": {"in_quanta_of_2e2_over_h": 23.1, "per_area_of_the_cross_section_per_fOhm_m2": 1.06, "the_bulk's_per_fOhm_m2": 1.69, "over_the_bulk's": 0.625, "percent_in_the_up_spin": 48, "conductivity_over_the_bulk's_if_all_states_had_one_lifetime": 0.206}}, "density_of_states_at_the_chemical_potential_per_eV_and_atom_of_the_conductor": 1.71, "the_bulk's_density_of_states": 0.777, "work_function_eV": 4.72, "excess_energy_eV_per_atom": 0.85, "excess_energy_per_nominal_surface_J_m2": 3.76, "moments_in_the_atoms'_spheres_muB": {"least": -0.49, "most": 0.56, "sum": 2.68}}, "RPBE": {"lengths_scaled_by": 1.0099, "ballistic_conductance_along": {"[0001]": {"in_quanta_of_2e2_over_h": 19.0, "per_area_of_the_cross_section_per_fOhm_m2": 0.84, "the_bulk's_per_fOhm_m2": 1.65, "over_the_bulk's": 0.509, "percent_in_the_up_spin": 51, "conductivity_over_the_bulk's_if_all_states_had_one_lifetime": 0.174}}, "density_of_states_at_the_chemical_potential_per_eV_and_atom_of_the_conductor": 1.52, "the_bulk's_density_of_states": 0.845, "work_function_eV": 4.41, "excess_energy_eV_per_atom": 0.699, "excess_energy_per_nominal_surface_J_m2": 2.99, "moments_in_the_atoms'_spheres_muB": {"least": -0.8, "most": 0.85, "sum": 3.99}, "another_state_of_the_spins": {"from": "larger starting moments", "the_cell's_energy_over_the_state_above_eV": 0.008, "moments_muB": {"least": -0.79, "most": 0.84, "sum": 3.27}}}}, "agreement_on_the_conductance_per_area": {"[0001]": {"range_across_methods_as_percent_of_their_mean": 41, "it_is": "below the bulk's in every method"}}, "inside_the_wire": {"about": "In r²SCAN. The shares of the conductance along [0001] weigh each state by its projections on the atoms' spheres, which favour d orbitals.", "a_bond_joins_atoms_of_the_ideal_cut_within_A": 3.17, "percent_of_the_bulk's_bonds_lost": 17, "mean_change_in_a_bond's_length_percent": -1.0, "widest_distance_across_between_nuclei_A": 13.4, "percent_of_atoms_that_lost_a_bond": 56, "percent_of_the_conductance_on_those": 56}, "structure_in_r²SCAN": {"repeat_A": [[4.2646, 0.0, 0.0]], "currents'_directions": {"[0001]": [1.0, 0.0, 0.0]}, "atoms_A": [["Ru", 1.066, 7.492, 11.428], ["Ru", 3.198, 4.808, 9.88], ["Ru", 1.066, 6.15, 9.103], ["Ru", 3.198, 7.492, 9.878], ["Ru", 1.066, 4.808, 11.426], ["Ru", 3.198, 6.147, 12.198], ["Ru", 3.198, 6.148, 7.538], ["Ru", 1.066, 6.153, 13.768], ["Ru", 1.066, 8.854, 9.092], ["Ru", 3.198, 8.85, 12.207], ["Ru", 1.066, 3.453, 9.088], ["Ru", 3.198, 3.452, 12.21], ["Ru", 3.198, 3.454, 7.517], ["Ru", 1.066, 8.848, 13.79], ["Ru", 1.066, 4.789, 6.743], ["Ru", 1.066, 7.516, 6.748], ["Ru", 3.198, 8.845, 7.518], ["Ru", 1.066, 10.216, 11.425], ["Ru", 3.198, 2.087, 9.884], ["Ru", 3.198, 7.513, 14.55], ["Ru", 3.198, 10.213, 9.887], ["Ru", 3.198, 4.785, 14.551], ["Ru", 1.066, 3.457, 13.784], ["Ru", 1.066, 2.091, 11.416], ["Ru", 3.198, 4.799, 5.214], ["Ru", 3.198, 7.496, 5.207], ["Ru", 1.066, 7.494, 16.099], ["Ru", 1.066, 2.101, 6.768], ["Ru", 3.198, 10.19, 14.542], ["Ru", 1.066, 4.801, 16.098], ["Ru", 1.066, 10.191, 6.761], ["Ru", 1.066, 11.541, 9.093], ["Ru", 3.198, 11.536, 12.206], ["Ru", 1.066, 0.764, 9.098], ["Ru", 3.198, 0.759, 12.211], ["Ru", 3.198, 2.103, 14.542], ["Ru", 1.066, 6.154, 4.524], ["Ru", 1.066, 11.454, 13.724], ["Ru", 3.198, 0.846, 7.587], ["Ru", 3.198, 6.15, 16.777], ["Ru", 3.198, 11.455, 7.591], ["Ru", 1.066, 0.846, 13.711], ["Ru", 3.198, 2.137, 5.313], ["Ru", 1.066, 10.172, 16.003], ["Ru", 1.066, 3.521, 4.507], ["Ru", 1.066, 8.771, 4.498], ["Ru", 3.198, 10.17, 5.307], ["Ru", 3.198, 8.769, 16.802], ["Ru", 1.066, 12.787, 11.453], ["Ru", 3.198, -0.486, 9.851], ["Ru", 3.198, 12.786, 9.843], ["Ru", 1.066, 2.133, 15.997], ["Ru", 3.198, 3.528, 16.804], ["Ru", 1.066, -0.485, 11.455]], "their_moments_muB": [0.06, 0.04, 0.06, 0.07, 0.02, 0.03, 0.0, -0.08, 0.08, 0.0, -0.08, -0.1, 0.07, 0.05, 0.12, -0.07, -0.06, -0.12, 0.14, 0.02, -0.05, 0.08, 0.05, 0.05, 0.3, -0.15, 0.09, 0.14, 0.2, 0.1, -0.07, -0.07, -0.28, 0.2, 0.09, 0.09, 0.66, -0.64, 0.17, -0.91, 0.88, -0.9, 1.11, 1.26, 1.15, -1.23, -1.19, 1.25, -1.18, 1.17, -1.14, 1.24, 1.24, 1.22]}, "notes_on_the_results": {"doubts": ["It has moments in r²SCAN, unlike the bulk in these runs. r²SCAN tends to overestimate a metal's moments, so they may be too large or spurious.", "The methods differ by over half on the largest moment, which is part of their spread.", "In RPBE two starts ended in different states of the spins. "]}, "run_times": ["r²SCAN relaxation of a bulk crystal, in VASP, 2 runs (2 atoms): 24 to 67 s each on 16 vCPUs (AMD EPYC).", "r²SCAN bands of a bulk crystal, in VASP (2 atoms): 178 s on 16 vCPUs (AMD EPYC).", "PBEsol relaxation of a bulk crystal, in VASP, 2 runs (2 atoms): 9 to 29 s each on 16 vCPUs (AMD EPYC).", "PBEsol bands of a bulk crystal, in VASP (2 atoms): 74 s on 16 vCPUs (AMD EPYC).", "RPBE relaxation of a bulk crystal, in VASP, 2 runs (2 atoms): 18 to 44 s each on 16 vCPUs (AMD EPYC, Intel Xeon).", "RPBE bands of a bulk crystal, in VASP (2 atoms): 67 s on 16 vCPUs (AMD EPYC).", "PBEsol relaxation of a wire, in VASP, 2 runs (54 atoms): 2,942 to 3,764 s each on 32 vCPUs (AMD EPYC).", "r²SCAN relaxation of a wire, in VASP, 2 runs (54 atoms): 3,519 to 7,954 s each on 32 vCPUs (Intel Xeon).", "r²SCAN single point of a wire, in VASP, 3 runs (54 atoms): 8,665 to 21,667 s each on 32 vCPUs (Intel Xeon).", "single point or bands in VASP, with no result as it passed its time limit, 2 runs: 60,004 s each on 32 vCPUs (AMD EPYC).", "r²SCAN bands of a wire, in VASP (54 atoms): 13,406 s on 32 vCPUs (AMD EPYC).", "r²SCAN single point of a bulk crystal, in VASP (2 atoms): 27 s on 16 vCPUs (AMD EPYC).", "PBEsol bands of a wire, in VASP (54 atoms): 14,031 s on 32 vCPUs (Intel Xeon).", "PBEsol single point of a wire, in VASP (54 atoms): 4,521 s on 32 vCPUs (AMD EPYC).", "PBEsol single point of a bulk crystal, in VASP (2 atoms): 78 s on 16 vCPUs (AMD EPYC).", "RPBE bands of a wire, in VASP (54 atoms): 8,123 s on 32 vCPUs (AMD EPYC).", "RPBE single point of a wire, in VASP (54 atoms): 3,296 s on 32 vCPUs (Intel Xeon).", "RPBE single point of a bulk crystal, in VASP (2 atoms): 18 s on 16 vCPUs (AMD EPYC)."]}